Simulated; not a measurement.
{"fragment": "SiFN(CH3)2", "formula": "SiC2H6NF", "face": "CoSi₂(110)", "about": "Part of a network of reactions for the thermal atomic layer deposition of CoSi2 on itself. The slab was cut from the crystal at rev-vdW-DF2's lattice (a = 5.349 Å), and is 7.6 Å thick, with its lowest 60% of atoms held and Co and Si outermost. In rev-vdW-DF2 its surface energy is 16% above that of the lowest face that was tried, (111), at chemical potentials midway between those of the film's equilibria with its two neighbouring solids. In rev-vdW-DF2's tests of this slab with Cl, CO and an adatom, a finer k-mesh than the energies' moved an energy of adsorption by up to 0.03 eV (1.8%), a wider cell (where the site was the same) by 0.02 eV (1.3%), and more held layers by 0.03 eV (1.8%), where the percentages are of those energies' mean size.", "method": "Plane-wave PAW DFT. rev-vdW-DF2 made the structures and vibrations, from starts that learned potentials proposed, and r²SCAN+rVV10, optB88-vdW and RPBE are single points on those structures. optB88-vdW is close kin to rev-vdW-DF2, so their agreement shows little, and RPBE has no dispersion, so it binds large fragments too weakly. A star marks what is adsorbed. Each fragment is alone in its cell on a clean face, where a film that grows is crowded and rough. Energies are electronic, with no zero-point energy unless they say so. The slab is Co30Si60, with its lowest 54 atoms held, in a cell of 1.21 nm² by 25 Å, with a dipole correction. Its k-mesh is 2×2 shifted for structures and 3×3 shifted for energies, which are extrapolated from a Gaussian smearing of 0.2 eV. Each energy had a search for lower electronic states. rev-vdW-DF2's also tested for a magnet, and the other methods have spin only where it found one. Free molecules and solids were relaxed in rev-vdW-DF2 too, in cells and meshes of their own, and each method has one cutoff for them and the slab. Atoms count as bonded within 1.22 times the sum of their covalent radii plus 0.1 Å, and hollows of different stacking aren't told apart. Wavenumbers are with the slab held still, so by the reduced mass the stretch of a bond to one of its atoms is too low, by up to about half where that atom is much the lighter.", "search": "The learned potential PET-MAD relaxed 112 starts, which were made by docking it at random sites. It then tried 96 changes to the lowest. Another learned potential relaxed 144 more starts. DFT relaxed 5 of the proposed structures.", "known_errors": ["Against 9 binding energies of H, O and small molecules on Ru, Rh and Ir, derived from measurements, the mean absolute error was 0.33 eV (29% of the mean size) in rev-vdW-DF2, 0.49 (43%) in r²SCAN+rVV10, 0.33 (29%) in optB88-vdW and 0.29 (25%) in RPBE. In rev-vdW-DF2, all of them were too strong. RPBE's error is mostly that of NH₃ and two alkanes, which it binds too weakly or not at all. In rev-vdW-DF2, 7 differences between them of over 0.2 eV (0.61 on average) were 25% off, and 100% had the right sign. So rev-vdW-DF2 missed our pass mark (0.2 eV and 25%, with differences under 50% off and 85% right in sign). Trends between faces are barely tested. No measured case had a halogen, a precursor or a large ligand, or was on Mo or a compound.", "A random 75 early fragments were searched again, about three times as hard and from another seed. In rev-vdW-DF2 that found a state over 0.1 eV lower (3% of a mean formation energy) in 6 of them, by at most 0.8 eV. The larger ones among them had had about 50 to 65 starts on PET-MAD, where later ones have 112."], "first_starts_that_became_something_else_on_PET-MAD": {"SiN(CH3)2* + F*": 2, "N(CH3)2* + SiF*": 1, "N(CH3)2* + F* + Si*": 1}, "formation_energy_eV": {"reaction": "2 CH4(g) + NH3(g) + SiH4(g) + HF(g) → SiFN(CH3)2* + 5 H2(g)", "rev-vdW-DF2": -0.74, "r²SCAN+rVV10": -0.68, "optB88-vdW": -0.84, "RPBE": 1.07, "range": "1.91 eV, 229% of their mean size (0.16 eV without RPBE)", "signs": "differ, but only by RPBE's"}, "in_rev-vdW-DF2": {"bonded": "N to 1 Si; Si to 1 Co and 1 Si", "bonds_to_the_slab_Å": {"N5–Si(s)": [1.95], "Si10–Co(s)": [2.16], "Si10–Si(s)": [2.4]}, "own_bonds_Å": {"C1–N5": 1.5, "N5–C6": 1.49, "N5–Si10": 1.93, "Si10–F11": 1.64}, "bader_charge_e": -0.08, "bader_charges_e": {"C1": 0.26, "N5": -1.49, "C6": 0.27, "Si10": 1.56, "F11": -0.87}, "work_function_eV": {"clean": 5.09, "with_it": 4.5}, "d_band_centre_of_the_bonded_atoms_when_clean_eV": -1.17, "largest_move_of_a_slab_atom_Å": 1.32, "poses_and_their_eV_above_it_on_the_structures_mesh": [["N to 1 Si; Si to 1 Co and 1 Si", 0.0], ["Si to 1 Co and 1 Si", 0.02], ["N to 1 Si; Si to 1 Co and 3 Si", 0.03], ["N to 1 Co; Si to 1 Co and 2 Si", 0.04]], "structure_Å": "C1 0.00 0.00 2.83; H2 0.16 0.66 3.70; H3 -0.60 -0.87 3.12; H4 0.97 -0.35 2.45; N5 -0.73 0.77 1.77; C6 -2.01 1.23 2.37; H7 -2.56 0.37 2.78; H8 -2.64 1.71 1.62; H9 -1.79 1.95 3.18; Si10 0.35 2.21 1.09; F11 0.73 2.84 2.55; Si(s) -0.84 -0.38 0.19; Co(s) -0.45 3.46 -0.48; Si(s) 2.04 0.80 0.12"}, "notes_on_the_results": {"doubts": ["It moves an atom of the slab by 1.32 Å, so it doesn't simply lie on the face as that was cut."]}, "run_times": ["a search for a fragment's poses with the learned potential PET-MAD (101 atoms): 797 s on 16 vCPUs (AMD EPYC).", "relaxations with a learned potential, and not DFT (101 atoms): 26 s on one shared H100.", "rev-vdW-DF2 relaxation of a slab, 6 runs (90 to 101 atoms): 25 to 576 s each on 16 vCPUs (AMD EPYC, Intel Xeon).", "rev-vdW-DF2 single point on a slab, with a search for lower electronic states, 4 runs (90 to 101 atoms): 59 to 470 s each on 16 vCPUs (AMD EPYC, Intel Xeon).", "r²SCAN+rVV10 single point on a slab, with a search for lower electronic states, 2 runs (90 to 101 atoms): 132 to 161 s each on 16 vCPUs (AMD EPYC).", "optB88-vdW single point on a slab, with a search for lower electronic states, 2 runs (90 to 101 atoms): 71 to 154 s each on 16 vCPUs (AMD EPYC, Intel Xeon).", "RPBE single point on a slab, with a search for lower electronic states, 2 runs (90 to 101 atoms): 30 to 38 s each on 16 vCPUs (AMD EPYC).", "rev-vdW-DF2 force constants of an adsorbate by finite differences in the DFT code, 2 runs (101 atoms): 434 to 854 s each on 16 vCPUs (AMD EPYC, Intel Xeon)."]}